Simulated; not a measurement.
{"formula": "RbNaPu2I8", "space_group": "P2/m", "property": "magnetic ground state among collinear orders", "method": {"name": "r²SCAN+U (U = 1 eV on Pu)", "program": "dft", "known_error": "Our tests don't give its error for the magnetic order of a compound of Np or Pu, and it can choose the wrong order, or give one to a crystal that really has none."}, "notes": ["The moments are spins alone, and a site's is that within a sphere whose radius is about 0.4 of its atom's shortest bond.", "A label such as I1 counts that element's sites, in the structure's order.", "The values with spin–orbit coupling rest on a further run, with no atom moved and the spins started along c. All the others leave it out. A small change in an actinide's spin doesn't show that the coupling matters little.", "The moments on plutonium are the spins alone, without the orbital moment, which opposes the spin and is usually as large or larger. The real moments on plutonium, and their order, may be quite different, or they may vanish. With five 5f electrons plutonium's real moment is about 1 μB at most, and with six it is zero, so a larger spin here doesn't mean a larger real moment."], "caution": "Some of these results are doubtful; see the notes after them.", "values": {"magnetic_order": "ferromagnetic", "kind_of_order_is_decided_in_this_method": false, "net_moment_μB_per_formula_unit": 10.0, "magnetisation_T": 0.21, "site_moments_μB": {"Pu": 4.92, "I1": -0.04, "I2": -0.04, "I3": -0.03}, "with_spin_orbit": {"sizes_of_spin_moments_μB": {"Pu": 4.75}, "net_spin_moment_μB_per_formula_unit": 9.72}, "without_it_on_the_same_k_points": {"sizes_of_spin_moments_μB": {"Pu": 4.92}, "net_spin_moment_μB_per_formula_unit": 10.0}, "list_of_orders": [{"order": "spins opposed in all of the Pu–Pu pairs at 4.67 Å, none at 4.92 Å and all at 7.48 Å", "energy_meV_per_magnetic_atom": -0.6}, {"order": "spins opposed in all of the Pu–Pu pairs at 4.67 Å, none at 4.92 Å and none at 7.48 Å", "energy_meV_per_magnetic_atom": -0.5}, {"order": "spins opposed in none of the Pu–Pu pairs at 4.67 Å, all at 4.92 Å and none at 7.48 Å", "energy_meV_per_magnetic_atom": -0.5}, {"order": "spins opposed in all of the Pu–Pu pairs at 4.67 Å, all at 4.92 Å and all at 7.48 Å", "energy_meV_per_magnetic_atom": -0.5}, {"order": "parallel spins", "energy_meV_per_magnetic_atom": 0}]}, "structure": {"cell": {"a": 7.479, "b": 9.587, "c": 7.908, "beta": 93.47}, "sites": [["Rb", "1a", 0, 0, 0], ["Na", "1b", 0, 0.5, 0], ["Pu", "2l", 0.5, 0.2565, 0.5], ["I", "2m", 0.2748, 0, 0.6278], ["I", "2n", 0.2654, 0.5, 0.6423], ["I", "4o", 0.2669, 0.2732, 0.1698]], "relaxed_in": "r²SCAN+U (U = 1 eV on Pu)", "starting_structure": "a calculated one from the Alexandria database"}, "ground_state": {"method": "r²SCAN+U", "program": "dft", "energy_above_hull_meV_per_atom": 51}, "notes_on_the_results": {"notes": ["By their coarse meshes of k-points, the list's energies can be several meV off.", "The lowest orders that were compared lie within 1 meV per magnetic atom of each other, so in this method the crystal would order only below about 10 K, if at all, unless other pairs of spins couple more strongly.", "The magnetic order is undecided, since the lowest states are too close to rank with confidence. One of them has opposed spins and no net moment, and the values are for another.", "No state is clearly lower than this one, of those found from 16 collinear starts. The list's distances and energies, per Pu, are from rougher runs with fewer k-points, on the structure relaxed from parallel spins. With the full k-points, and relaxed only where that promised a gain, the best other state lies 0.1 meV per Pu lower. That is so slight that parallel spins are shown by convention. The gap depends on the order: in r²SCAN+U and on the same k-points, another state, with opposed spins and no net moment, has a gap that is 0.21 eV wider. In the rougher runs, an opposed order at −0.3 meV per Pu has a gap in r²SCAN+U that is 0.30 eV wider than parallel spins'. The list leaves out further states, from −0.4 up.", "The electrons with a U may settle in several states, and this is the lowest that a search found in this cell."]}}